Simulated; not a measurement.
{"formula": "Sc2NiRhIn4", "space_group": "Amm2", "property": "orbital make-up of the electronic states", "method": {"name": "r²SCAN, with Löwdin's projections of the states", "program": "our DFT code", "known_error": "In our tests on 61 crystals, our DFT code and VASP agreed within 0.05 eV on a centre and 1 point on a share nine times in ten, but another choice of orbitals often changes a share by 10 to 60% of itself, and typically moves a centre by 0.1 eV, or by 0.3 for an early metal's d and 0.7 for a metal's p."}, "notes": ["Our DFT code projects the states on free atoms' orbitals, made orthogonal by Löwdin's method, and our own script averages over energy, so counts and shares are approximate.", "A shell's centre is the mean energy of the middle 80% of its filled states, over all its element's atoms, and its marks are the means around their 10% and 90% points. Its count includes its share of the bonds, so a formally empty shell has one too.", "Energies are from the Fermi level, and states are counted down to −12 eV, or −17 for Sc 3d, In 5s and In 5p. A shell may have gaps between its marks, so its centre is a mean and needn't be a level. Weight in a distant band can pull a mark far out, and the centre too.", "Densities of states are of both spins, and are converged to about 5%, except beside narrow peaks and in dips. Those at the Fermi level are averaged over about 0.1 eV, so beside a steep edge they take in its tail.", "The rest of the states lies in shells that aren't named, such as most elements' outer s, or in no orbital, as between the atoms. Most metals' empty p shells aren't projected on, so their neighbours' counts and shares take in part of that weight.", "The d shell of Sc is wide enough to take in part of the neighbours' states, so its weight in the filled states and at the Fermi level can be too high.", "These states are calculated without spin–orbit coupling, which would split In 5p."], "structure": {"cell": {"a": 7.466, "b": 4.217, "c": 9.957}, "sites": [["Sc", "2a", 0, 0, 0], ["Sc", "2b", 0.5, 0, 0.1379], ["Ni", "2a", 0, 0, 0.2806], ["Rh", "2b", 0.5, 0, 0.855], ["In", "4c", 0.1956, 0, 0.7092], ["In", "4c", 0.2916, 0, 0.4272]], "relaxed_in": "r²SCAN", "starting_structure": "a calculated one from the Open Quantum Materials Database"}, "values": {"filled_shells": {"Sc 3d": {"electrons_per_atom": 1.7, "centre_eV": -1.8, "lower_mark_eV": -5.1, "upper_mark_eV": -0.2}, "Ni 3d": {"electrons_per_atom": 8.9, "centre_eV": -1.76, "lower_mark_eV": -2.7, "upper_mark_eV": -1.0}, "Rh 4d": {"electrons_per_atom": 8.5, "centre_eV": -2.41, "lower_mark_eV": -3.8, "upper_mark_eV": -1.2}, "In 5s": {"electrons_per_atom": 1.1, "centre_eV": -6.16, "lower_mark_eV": -8.7, "upper_mark_eV": -2.2}, "In 5p": {"electrons_per_atom": 2.4, "centre_eV": -3.08, "lower_mark_eV": -6.9, "upper_mark_eV": -0.6}}, "states_at_the_fermi_level_per_eV_per_atom": 0.54, "mean_states_per_eV_per_atom_in_ranges_from_the_fermi_level": {"−1.5 to 0 eV": 0.69, "−0.3 to 0 eV": 0.57, "0 to 0.3 eV": 0.49, "0 to 1.5 eV": 0.65}, "shares_at_the_fermi_level_percent": {"Sc 3d": 40, "In 5p": 32, "Ni 3d": 9, "Rh 4d": 8, "In 5s": 3, "the rest": 7}, "states_at_the_fermi_level_per_eV_per_atom_of_its_element": {"Sc 3d": 0.87, "Ni 3d": 0.4, "Rh 4d": 0.35, "In 5s": 0.038, "In 5p": 0.35}}, "ground_state": {"method": "r²SCAN", "program": "our DFT code", "energy_above_hull_meV_per_atom": 39, "magnetic_order": "none"}, "notes_on_the_results": {"notes": ["Within 1.5 eV of the Fermi level the density of states, per eV and atom and averaged over about 0.1 eV, is highest (1.35) at +1.35 eV. Within 1.5 eV of the Fermi level it is lowest (0.41) at +0.40 eV."]}, "run_times": {"this_property": ["Our DFT code, r²SCAN single point with density of states (8 atoms, 405 k-points, 2,601-point k-mesh for the density of states): 57 s on 16 vCPUs (Intel Xeon)."]}}